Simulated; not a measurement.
{"formula": "C11H16BrN", "space_group": "P2_1", "property": "electric field gradients and quadrupole couplings", "method": {"name": "r²SCAN+rVV10", "program": "dft", "known_error": "In our tests on 74 crystals, 83 quadrupole couplings of various elements lay typically 10% from the measured ones, and within 25% four times in five, though small ones can be far off."}, "notes": ["The gradients are for atoms at rest. Vzz is the tensor's principal value of largest size. A coupling is the size of eQVzz/h, for the isotope's tabulated quadrupole moment Q (Stone, IAEA, INDC(NDS)-0833, 2021). A site's number counts its element's sites in the structure's order.", "Our tests had no ²H, and no ¹⁴N in a molecule. Where water or a CH₃, NH₃ or NH₄ group turns, a measured coupling is an average, and can be far smaller.", "The remaining notes are on the crystal's structure and ground state.", "In a crystal of molecules, the gap in r²SCAN+rVV10 was typically 35 to 45% narrower than by G₀W₀ in our tests."], "caution": "Some of these results are doubtful; see the notes after them.", "values": {"sites": {"C1": {"Vzz_1e21_V_per_m2": 2.45, "asymmetry": 0.56}, "C2": {"Vzz_1e21_V_per_m2": -1.2, "asymmetry": 0.85}, "C3": {"Vzz_1e21_V_per_m2": 3.63, "asymmetry": 0.37}, "C4": {"Vzz_1e21_V_per_m2": 2.99, "asymmetry": 0.14}, "C5": {"Vzz_1e21_V_per_m2": 4.09, "asymmetry": 0.18}, "C6": {"Vzz_1e21_V_per_m2": 3.14, "asymmetry": 0.08}, "C7": {"Vzz_1e21_V_per_m2": 4.05, "asymmetry": 0.27}, "C8": {"Vzz_1e21_V_per_m2": 2.94, "asymmetry": 0.16}, "C9": {"Vzz_1e21_V_per_m2": 2.98, "asymmetry": 0.18}, "C10": {"Vzz_1e21_V_per_m2": 3.17, "asymmetry": 0.05}, "C11": {"Vzz_1e21_V_per_m2": 0.93, "asymmetry": 0.36}, "H1": {"Vzz_1e21_V_per_m2": 2.75, "asymmetry": 0.01, "isotope": "2H", "quadrupole_coupling_size_MHz": 0.19, "highest_NQR_line_MHz": 0.143}, "H2": {"Vzz_1e21_V_per_m2": 2.52, "asymmetry": 0.07, "isotope": "2H", "quadrupole_coupling_size_MHz": 0.174, "highest_NQR_line_MHz": 0.134}, "H3": {"Vzz_1e21_V_per_m2": 2.62, "asymmetry": 0.05, "isotope": "2H", "quadrupole_coupling_size_MHz": 0.181, "highest_NQR_line_MHz": 0.138}, "H4": {"Vzz_1e21_V_per_m2": 2.77, "asymmetry": 0.05, "isotope": "2H", "quadrupole_coupling_size_MHz": 0.191, "highest_NQR_line_MHz": 0.146}, "H5": {"Vzz_1e21_V_per_m2": 2.88, "asymmetry": 0.01, "isotope": "2H", "quadrupole_coupling_size_MHz": 0.199, "highest_NQR_line_MHz": 0.15}, "H6": {"Vzz_1e21_V_per_m2": 2.89, "asymmetry": 0.05, "isotope": "2H", "quadrupole_coupling_size_MHz": 0.2, "highest_NQR_line_MHz": 0.153}, "H7": {"Vzz_1e21_V_per_m2": 2.29, "asymmetry": 0.06, "isotope": "2H", "quadrupole_coupling_size_MHz": 0.158, "highest_NQR_line_MHz": 0.121}, "H8": {"Vzz_1e21_V_per_m2": 2.87, "asymmetry": 0.06, "isotope": "2H", "quadrupole_coupling_size_MHz": 0.199, "highest_NQR_line_MHz": 0.152}, "H9": {"Vzz_1e21_V_per_m2": 2.55, "asymmetry": 0.07, "isotope": "2H", "quadrupole_coupling_size_MHz": 0.176, "highest_NQR_line_MHz": 0.135}, "H10": {"Vzz_1e21_V_per_m2": 2.66, "asymmetry": 0.06, "isotope": "2H", "quadrupole_coupling_size_MHz": 0.184, "highest_NQR_line_MHz": 0.14}, "H11": {"Vzz_1e21_V_per_m2": 2.84, "asymmetry": 0.07, "isotope": "2H", "quadrupole_coupling_size_MHz": 0.196, "highest_NQR_line_MHz": 0.151}, "H12": {"Vzz_1e21_V_per_m2": 2.78, "asymmetry": 0.06, "isotope": "2H", "quadrupole_coupling_size_MHz": 0.192, "highest_NQR_line_MHz": 0.147}, "H13": {"Vzz_1e21_V_per_m2": 2.8, "asymmetry": 0.03, "isotope": "2H", "quadrupole_coupling_size_MHz": 0.194, "highest_NQR_line_MHz": 0.147}, "H14": {"Vzz_1e21_V_per_m2": 2.72, "asymmetry": 0.04, "isotope": "2H", "quadrupole_coupling_size_MHz": 0.188, "highest_NQR_line_MHz": 0.143}, "H15": {"Vzz_1e21_V_per_m2": 2.84, "asymmetry": 0.04, "isotope": "2H", "quadrupole_coupling_size_MHz": 0.196, "highest_NQR_line_MHz": 0.149}, "H16": {"Vzz_1e21_V_per_m2": 2.65, "asymmetry": 0.03, "isotope": "2H", "quadrupole_coupling_size_MHz": 0.183, "highest_NQR_line_MHz": 0.139}, "N": {"Vzz_1e21_V_per_m2": -2.1, "asymmetry": 0.98, "isotope": "14N", "quadrupole_coupling_size_MHz": 1.04, "highest_NQR_line_MHz": 1.03}, "Br": {"Vzz_1e21_V_per_m2": 6.19, "asymmetry": 0.23, "Vzz_axis": "towards a neighbouring H", "isotope": "79Br", "quadrupole_coupling_size_MHz": 46.2, "highest_NQR_line_MHz": 23.3}}}, "structure": {"cell": {"a": 5.987, "b": 10.951, "c": 8.397, "beta": 100.79}, "sites": [["C", "2a", 0.0213, 0.0053, 0.2164], ["C", "2a", 0.017, 0.4489, 0.2686], ["C", "2a", 0.1001, 0.9108, 0.3437], ["C", "2a", 0.0973, 0.1794, 0.0578], ["C", "2a", 0.1503, 0.8732, 0.6537], ["C", "2a", 0.1304, 0.6828, 0.0172], ["C", "2a", 0.1127, 0.5, 0.4378], ["C", "2a", 0.1729, 0.0913, 0.1747], ["C", "2a", 0.2068, 0.5089, 0.8602], ["C", "2a", 0.2822, 0.5976, 0.9763], ["C", "2a", 0.3958, 0.8627, 0.7334], ["H", "2a", 0.0707, 0.0187, 0.8122], ["H", "2a", 0.0149, 0.3324, 0.6697], ["H", "2a", 0.0746, 0.7858, 0.6099], ["H", "2a", 0.1447, 0.5975, 0.4519], ["H", "2a", 0.1336, 0.3984, 0.2089], ["H", "2a", 0.1913, 0.75, 0.1098], ["H", "2a", 0.2175, 0.0341, 0.5325], ["H", "2a", 0.2162, 0.2445, 0.0231], ["H", "2a", 0.2728, 0.879, 0.3419], ["H", "2a", 0.2531, 0.4462, 0.504], ["H", "2a", 0.3501, 0.0892, 0.2345], ["H", "2a", 0.3234, 0.4408, 0.8288], ["H", "2a", 0.4062, 0.812, 0.8464], ["H", "2a", 0.4696, 0.9531, 0.7611], ["H", "2a", 0.4585, 0.6005, 0.0373], ["H", "2a", 0.4934, 0.8134, 0.6561], ["N", "2a", 0.1043, 0.9603, 0.5088], ["Br", "2a", 0.3887, 0.2052, 0.623]], "relaxed_in": "r²SCAN+rVV10", "starting_structure": "a measured one from the Crystallography Open Database"}, "ground_state": {"method": "r²SCAN+rVV10", "program": "dft", "energy_above_hull_meV_per_atom": 148, "magnetic_order": "none"}, "notes_on_the_results": {"notes": ["By Löwdin's projections, Br's p orbital along the axis of Vzz holds 1.85 electrons, and the two across it 1.93 each on average. These counts move charge from anions to cations, so they compare only between sites with like neighbours, and to about 0.03 electron. In our tests an imbalance of under 0.2 electron followed the gradient poorly.", "Where the asymmetry is near 1, Vzz's sign and axis say little.", "The remaining notes are on the crystal's structure and ground state.", "Its volume ends 7% smaller and its cell's c ends 7% shorter than in the measured structure from which it began. The calculation leaves out thermal and zero-point expansion."]}, "run_times": {"this_property": ["r²SCAN+rVV10 single point with electric field gradients (58 atoms, 84 k-points): 22 s on 16 vCPUs (AMD EPYC).", "r²SCAN+rVV10 single point (58 atoms, 84 k-points): 37 s on 16 vCPUs (AMD EPYC).", "Together these used 16 vCPU-minutes."]}}